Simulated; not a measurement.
{"formula": "Cs2TiP2", "space_group": "Ibam", "property": "orbital make-up of the electronic states", "method": {"name": "r²SCAN+rVV10, with Löwdin's projections of the states", "program": "our DFT code", "known_error": "In our tests on 61 crystals, our DFT code and VASP agreed within 0.05 eV on a centre and 1 point on a share nine times in ten, but another choice of orbitals often changes a share by 10 to 60% of itself, and typically moves a centre by 0.1 eV, or by 0.3 for an early metal's d and 0.7 for a metal's p."}, "notes": ["Our DFT code projects the states on free atoms' orbitals, made orthogonal by Löwdin's method, and our own script averages over energy, so counts and shares are approximate.", "A shell's centre is the mean energy of the middle 80% of its filled states, over all its element's atoms, and its marks are the means around their 10% and 90% points. Its count includes its share of the bonds, so a formally empty shell has one too.", "Energies are from the valence-band top, and states are counted down to −17 eV. A shell may have gaps between its marks, so its centre is a mean and needn't be a level. Weight in a distant band can pull a mark far out, and the centre too.", "The shares of the highest filled and the lowest empty state are means over any states that are degenerate with them. Those within 0.3 eV can differ, since a flatter band nearby can outweigh that state.", "The rest of the states lies in shells that aren't named, such as most elements' outer s, or in no orbital, as between the atoms. Most metals' empty p shells aren't projected on, so their neighbours' counts and shares take in part of that weight.", "The empty d shell of Cs isn't projected on, so the other atoms' shares take in part of that weight.", "These states are calculated without spin–orbit coupling, which would split Cs 5p."], "caution": "The crystal's structure or ground state is in some doubt; see the notes after the results.", "values": {"filled_shells": {"Cs 5p": {"electrons_per_atom": 5.9, "centre_eV": -9.58, "lower_mark_eV": -10.3, "upper_mark_eV": -9.0}, "Ti 3d": {"electrons_per_atom": 2.7, "centre_eV": -1.95, "lower_mark_eV": null, "upper_mark_eV": -1.3}, "P 3p": {"electrons_per_atom": 4.3, "centre_eV": -1.84, "lower_mark_eV": -2.8, "upper_mark_eV": -1.0}}, "shares_within_0.3_eV_of_the_valence_band_top_percent": {"P 3p": 90, "Ti 3d": 6, "the rest": 5}, "shares_within_0.3_eV_of_the_conduction_band_bottom_percent": {"Ti 3d": 80, "P 3p": 5, "the rest": 14}, "shares_of_the_highest_filled_state_percent": {"P 3p": 96, "Ti 3d": 1, "the rest": 3}, "shares_of_the_lowest_empty_state_percent": {"Ti 3d": 82, "the rest": 18}}, "structure": {"cell": {"a": 7.578, "b": 14.076, "c": 6.449}, "sites": [["Cs", "8j", 0.1449, 0.3451, 0], ["Ti", "4a", 0, 0, 0.25], ["P", "8j", 0.1645, 0.0892, 0]], "relaxed_in": "r²SCAN+rVV10", "starting_structure": "a calculated one from the Alexandria database"}, "ground_state": {"method": "r²SCAN+rVV10", "program": "our DFT code", "energy_above_hull_meV_per_atom": 0, "magnetic_order": "none"}, "notes_on_the_results": {"notes": ["Part of Ti 3d lies far down, among the s bands, which pull its lower mark down to −5.4 eV, so that isn't given as a value.", "The highest energy at which Cs 5p holds most of the states is −8.97 eV, with no empty range between that and the next filled states.", "The remaining notes are on the crystal's structure and ground state.", "At its size, the gap in r²SCAN+rVV10 is typically 20 to 40% too narrow, by our tests, and can be under half the real one."]}, "run_times": {"this_property": ["Our DFT code, r²SCAN+rVV10 single point with density of states (10 atoms, 5×5×5 k-mesh, 10×10×10 k-mesh for the density of states): 47 s on 16 vCPUs (Intel Xeon)."]}}